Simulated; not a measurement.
{"step": "SiHCH3* → SiCH3* + H*", "face": "Cu(111)", "about": "Part of a network of reactions for the thermal atomic layer deposition of Cu on itself. The slab was cut from the crystal at rev-vdW-DF2's lattice (a = 3.608 Å), and is 6.2 Å thick, with its lowest 50% of atoms held. In rev-vdW-DF2's tests of this slab with Cl, CO and an adatom, a finer k-mesh than the energies' moved an energy of adsorption by up to 0.02 eV (1.4%), a wider cell (where the site was the same) by 0.03 eV (2.2%), and more held layers by 0.04 eV (3.0%), where the percentages are of those energies' mean size.", "method": "Plane-wave PAW DFT in our DFT code. rev-vdW-DF2 made the structures and vibrations, from starts that learned potentials proposed, and r²SCAN+rVV10, optB88-vdW and RPBE are single points on those structures. optB88-vdW is close kin to rev-vdW-DF2, so their agreement shows little, and RPBE has no dispersion, so it binds large fragments too weakly. A star marks what is adsorbed. Each fragment is alone in its cell on a clean face, where a film that grows is crowded and rough. Energies are electronic, with no zero-point energy unless they say so. The slab is Cu64, with its lowest 32 atoms held, in a cell of 0.90 nm² by 22.5 Å, with a dipole correction. Its k-mesh is 2×2 shifted for structures and 4×4 shifted for energies, which are extrapolated from a Gaussian smearing of 0.2 eV. Each energy had a search for lower electronic states. rev-vdW-DF2's also tested for a magnet, and the other methods have spin only where it found one. Wavenumbers are with the slab held still, so by the reduced mass the stretch of a bond to one of its atoms is too low, by up to about half where that atom is much the lighter. Reactants and products are each at their lowest found, and apart, from runs that aren't among those timed here. Atoms count as bonded within 1.22 times the sum of their covalent radii plus 0.1 Å, and hollows of different stacking aren't told apart.", "search": "The learned potential PET-MAD began 18 scans and 40 guesses with the bonds half made, and refined the lowest, which it also tried at 24 other places. Another learned potential climbed from 32 copies of the lowest tops. DFT tried 1 of the lowest paths, and a lower one may exist. Moves between sites and conformers are taken to be faster than the step. One calculator jumped between all these structures, which is the likely cause of any warning on its trajectory's energy.", "known_errors": ["Against 15 barriers of small molecules on Ru, Rh, Ir and NiAl, derived from measurements (three are those of functionals that match molecular beams, one of them RPBE), the mean absolute error was 0.41 eV (46% of the mean size) in rev-vdW-DF2, 0.50 (55%) in r²SCAN+rVV10, 0.35 (39%) in optB88-vdW and 0.16 (18%) in RPBE. On average rev-vdW-DF2 put the 7 from the gas 0.56 eV (77%) too low, the 5 splittings on the surface 0.29 eV (31%) too low and the 3 recombinations 0.28 eV (22%) too high. In rev-vdW-DF2, 29 differences between them of over 0.2 eV (0.87 on average) were 58% off, and 86% had the right sign. So rev-vdW-DF2 missed our pass mark (0.2 eV and 25%, with differences under 50% off and 85% right in sign). RPBE met it. Trends between faces are barely tested. No measured case had a halogen, a precursor or a large ligand, or was on Mo or a silicide.", "A random 162 steps were searched again on PET-MAD alone, about three times as hard and from another seed. In rev-vdW-DF2 its top was over 0.1 eV lower (about 14% of a typical barrier) in 24, and that much higher in 11. Only 10 of the lower ones were converged saddles that lead to the products, and those were at most 0.5 eV lower.", "As a test of the program alone, VASP made r²SCAN+rVV10 single points on the same structures for 1099 steps of smaller fragments without spin. Its barriers differed from our DFT code's by a mean 0.004 eV (0.6% of their mean size), and by at most 0.03."], "outcome": "The top is a saddle that was converged on DFT's forces, with a negative curvature along its mode. DFT relaxations from its two sides gave the structures before and after it. Those could stop at 0.05 eV/Å, so either may be a shelf and no true minimum.", "top_above_the_reactants_eV": {"rev-vdW-DF2": 0.22, "r²SCAN+rVV10": 0.22, "optB88-vdW": 0.25, "RPBE": 0.21, "range": "0.04 eV, 18% of their mean size (0.03 eV without RPBE)"}, "reaction_energy_eV": {"rev-vdW-DF2": -0.07, "r²SCAN+rVV10": -0.11, "optB88-vdW": -0.04, "RPBE": -0.07, "range": "0.07 eV, of values near zero (0.07 eV without RPBE)", "signs": "agree"}, "rates": {"about": "By transition-state theory, at kT/h over the highest in free energy of the top and the two sides, with no tunnelling, diffusion or count of equivalent paths. Where two fragments meet, a constant is per site, and is to be multiplied by both coverages. The adsorbate's atoms vibrate harmonically on a rigid slab, with imaginary modes and those under 50 cm⁻¹ raised to that, which understates the entropy of what is loosely bound.", "°C": [200, 300, 400], "forward": {"rev-vdW-DF2_zero_point_change_to_the_top_eV": -0.08, "rev-vdW-DF2_prefactor_over_the_top_at_300_°C_per_s": "1.3e+13", "log10_rate_constant_per_s": {"rev-vdW-DF2": [11.5, 11.9, 12.1], "r²SCAN+rVV10": [11.5, 11.8, 12.1], "optB88-vdW": [11.2, 11.6, 11.8], "RPBE": [11.6, 11.9, 12.1], "range": [0.4, 0.3, 0.3], "range_without_RPBE": [0.3, 0.3, 0.3]}}, "backward": {"rev-vdW-DF2_zero_point_change_to_the_top_eV": -0.05, "rev-vdW-DF2_prefactor_over_the_top_at_300_°C_per_s": "6.8e+12", "log10_rate_constant_per_s": {"rev-vdW-DF2": [10.2, 10.7, 11.1], "r²SCAN+rVV10": [9.7, 10.3, 10.8], "optB88-vdW": [10.1, 10.7, 11.0], "RPBE": [10.3, 10.8, 11.1], "range": [0.6, 0.5, 0.3], "range_without_RPBE": [0.5, 0.4, 0.3]}}}, "in_rev-vdW-DF2": {"apart": {"SiHCH3*": "Si to 3 Cu; H to 1 Cu", "SiCH3*": "Si to 3 Cu", "H*": "H to 3 Cu"}, "along_the_path": {"before": {"eV_against_the_top_on_the_structures_mesh": -0.21, "parting_Si5–H6_Å": 1.62, "bonded": "Si to 3 Cu; H to 1 Cu"}, "top": {"eV_against_the_top_on_the_structures_mesh": 0.0, "parting_Si5–H6_Å": 2.08, "bonded": "Si to 3 Cu; H to 2 Cu"}, "after": {"eV_against_the_top_on_the_structures_mesh": -0.29, "parting_Si5–H6_Å": 4.0, "bonded": "Si to 3 Cu; H to 3 Cu"}}, "at_the_top": {"bonds_to_the_slab_Å": {"Si5–Cu(s)": [2.23, 2.27, 2.35], "H6–Cu(s)": [1.67, 1.85]}, "own_bonds_Å": {"C1–H2": 1.1, "C1–H3": 1.1, "C1–H4": 1.1, "C1–Si5": 1.88}, "bader_charge_e": 0.18, "bader_charges_e": {"C1": -0.73, "H2": 0.04, "H3": 0.04, "H4": 0.04, "Si5": 1.07, "H6": -0.27}, "work_function_eV": {"clean": 5.02, "with_it": 4.36}, "d_band_centre_of_the_bonded_atoms_when_clean_eV": -2.44, "largest_move_of_a_slab_atom_Å": 0.2, "wavenumbers_cm-1": "453i 69 80 92 150 220 262 583 698 714 736 1189 1214 1389 1393 2945 3030 3034", "structure_Å": "C1 0.00 0.00 3.52; H2 0.86 0.63 3.78; H3 -0.90 0.42 3.99; H4 0.17 -1.01 3.91; Si5 -0.23 -0.04 1.66; H6 1.77 -0.30 1.15; Cu(s) -1.73 -1.01 0.11; Cu(s) -0.56 1.37 -0.03; Cu(s) 0.87 -1.12 0.00; Cu(s) 2.02 1.20 0.10"}}, "run_times": ["a search for a fragment's poses with the learned potential PET-MAD (70 atoms): 179 s on 16 vCPUs (AMD EPYC).", "a search for a step's saddles with the learned potential PET-MAD (70 atoms): 2,086 s on 16 vCPUs (Intel Xeon).", "rev-vdW-DF2 search for a saddle and its ends in our DFT code, with the learned potential PET-MAD choosing the steps (70 atoms): 672 s on 16 vCPUs (Intel Xeon).", "rev-vdW-DF2 relaxation of a slab in our DFT code (64 atoms): 33 s on 16 vCPUs (AMD EPYC).", "rev-vdW-DF2 single point on a slab in our DFT code, with a search for lower electronic states, 3 runs (64 to 70 atoms): 61 to 381 s each on 16 vCPUs (AMD EPYC, Intel Xeon).", "r²SCAN+rVV10 single point on a slab in our DFT code, with a search for lower electronic states, 2 runs (64 to 70 atoms): 156 to 320 s each on 16 vCPUs (AMD EPYC, Intel Xeon).", "optB88-vdW single point on a slab in our DFT code, with a search for lower electronic states, 2 runs (64 to 70 atoms): 51 to 204 s each on 16 vCPUs (AMD EPYC, Intel Xeon).", "RPBE single point on a slab in our DFT code, with a search for lower electronic states, 2 runs (64 to 70 atoms): 42 to 170 s each on 16 vCPUs (AMD EPYC, Intel Xeon).", "searches for saddles and their ends with a learned potential, and not DFT (70 atoms): 24 s on one shared H100.", "rev-vdW-DF2 force constants of an adsorbate by finite differences in our DFT code (70 atoms): 598 s on 16 vCPUs (AMD EPYC)."]}